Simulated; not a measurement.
{"formula": "TmFe2O4", "space_group": "C2/m", "property": "relaxed structure and formation energy", "method": {"name": "r²SCAN+U (U = 2.5 eV on Fe)", "program": "our DFT code", "known_error": "On oxides and halides with a U in our tests, it missed measured formation enthalpies by 0.03 eV per atom and volumes by 1% on average. Its competing phases and elements may have used one too. Put on one zero, their energies agreed within 0.13 meV per atom in nine of ten, but about one magnetic run in fifty ended in another state."}, "notes": ["A learned potential took the relaxation's first steps, and DFT finished it. No distortion of lower symmetry was looked for, except any that an order of spins or orbitals brings, so the crystal may be unstable against one.", "The hull is built from a list of measured and predicted phases of these elements, in the same method. Most of those were relaxed by a learned potential and then loosely by DFT, which in a few left the potential's cell as it was.", "The energies of the metals with a U, and of O₂, F₂ and Cl₂, each have a shift that is fitted to measured formation enthalpies.", "The states at the Fermi level are averaged over about 0.1 eV.", "A label such as O1 counts that element's sites, in the structure's order.", "The formation energy is relative to hcp Tm (taken without spin, though weak 5d moments would lower that metal by about 25 meV per atom in r²SCAN with 4f frozen), Fe's fitted energy and O₂'s fitted energy.", "Tm is calculated as trivalent, with its 4f electrons held in the core, so their moment and levels are left out. Its PAW file is pslibrary's, regenerated with an added f projector that was set by agreement with VASP.", "Holding 4f in the core leaves false steps in formation energy from one lanthanide to the next. In our tests against measurement, and relative to La₂O₃, the sesquioxides in plain r²SCAN are bound too weakly by 0.4 eV for each Pr, 0.25 for Nd and 0.1 for Sm, and too strongly by up to 0.1 for Tb to Er and 0.2 for Tm. Gd's and Lu's, with 4f in the valence, are 0.15 and 0.2 too weak on that scale. The steps are smaller in alloys. The energy above the hull mostly cancels these steps. A frozen 4f shell overstates the lanthanides' contraction.", "r²SCAN+U can choose the wrong magnetic order, or give one to a crystal that really has none.", "With a U, an order of the d orbitals can distort a crystal far more than it really does."], "caution": "Some of these results are doubtful; see the notes after them.", "structure": {"cell": {"a": 5.997, "b": 3.463, "c": 8.525, "beta": 103.19}, "sites": [["Tm", "2a", 0, 0, 0], ["Fe", "4i", 0.2152, 0, 0.6416], ["O", "4i", 0.129, 0, 0.3843], ["O", "4i", 0.2938, 0, 0.8776]], "relaxed_in": "r²SCAN+U (U = 2.5 eV on Fe)", "before_relaxation": {"source": "a calculated one from the Materials Project", "space_group": "R-3m", "cell": {"a": 3.473, "c": 25.402}, "sites": [["Tm", "3a", 0, 0, 0], ["Fe", "6c", 0, 0, 0.214], ["O", "6c", 0, 0, 0.1283], ["O", "6c", 0, 0, 0.2924]]}}, "values": {"formation_energy_eV_per_atom": -2.449, "energy_above_hull_meV_per_atom": 56, "band_gap_eV": 0.0, "states_at_fermi_level_per_eV_per_atom": 0.15, "unenhanced_sommerfeld_coefficient_mJ_per_K2_per_mol_of_atoms": 0.35, "density_g_per_cm3": 6.64, "volume_Å3_per_atom": 12.31, "magnetic_order_without_4f_moments": "antiferromagnetic", "kind_of_order_is_decided_in_this_method": true, "net_moment_without_4f_moments_μB_per_formula_unit": 0.0, "dimensions_of_bonding": 3, "is_polar": false, "nearest_neighbours_Å": {"Fe–O": 1.96, "Tm–O": 2.24}, "neighbours": {"Tm": "6 O at 2.24 Å [TmO₆ octahedron, angles 79 to 101°]", "Fe": "5 O at 1.96 to 2.14 Å [FeO₅ trigonal bipyramid]", "O1": "4 Fe (2 at 2.00, 1 at 2.03 and 1 at 2.14 Å)", "O2": "1 Fe at 1.96 Å and 3 Tm at 2.24 Å"}, "shortest_distances_of_other_pairs_Å": {"Fe–Fe": 3.08, "Tm–Tm": 3.46, "Tm–Fe": 3.58}, "lowest_mixture_of_other_formulas": [{"formula": "TmFeO3", "space_group": "Pnma", "share_of_atoms": 0.714, "formation_energy_eV_per_atom": -2.929, "structure_is_from": "the Materials Project"}, {"formula": "Fe3O4", "space_group": "Imma", "share_of_atoms": 0.25, "formation_energy_eV_per_atom": -1.65, "structure_is_from": "the Materials Project"}, {"formula": "Fe", "share_of_atoms": 0.036}], "energy_above_that_mixture_meV_per_atom": 56}, "measured": ["The measured Curie temperature of its Fe atoms is about 240 K, by magnetisation measurements, on a polycrystal (Kim and Lee, Journal of Magnetics, 2010)."], "notes_on_the_results": {"notes": ["The crystal's structure is within 0.1 Å of space group R-3m.", "The crystal's relaxation began in space group R-3m with 7 atoms in the primitive cell, and didn't keep that symmetry.", "Through its 6 O, Tm shares edges with 6 Tm, and corners with 6 Fe. Through its 5 O, Fe shares edges with 3 Fe, and corners with 3 Tm and 6 Fe (Fe–O–Fe 119 to 120°).", "Another structure of this formula, one built by analogy with a form of YFe₂O₄, in space group C2/m, lies 30 meV per atom below the crystal. That structure has a formation energy of −2.478 eV per atom and 12.3 Å³ per atom, and is listed with 14 atoms in its primitive cell. On its own mesh of k-points, that structure's gap is 1.4 eV in r²SCAN+U (a full calculation may find another magnetic order, and a gap that differs by about 1 eV).", "The lowest calculated mixture of competing phases rests on the fitted energy of Fe, with which that metal's compounds are usually off by 0.1 eV for each of its atoms, and seldom by over 0.3. Alloys and other metal-rich compounds of Fe are left out in r²SCAN+U, and one of them might lower the mixture.", "Occupations of the d shells' natural orbitals, out of 1 for each spin, with U = 2.5 eV on Fe: Fe, majority 1.00 × 2, 0.99 × 3 and minority 0.61, 0.20, 0.10, 0.06 × 2.", "The electrons with a U may settle in several states, and this is the lowest that a search found in this cell. The orbitals with a U have less symmetry than the starting structure, and the atoms were free to follow.", "Its electrons could fill whole bands, but these overlap the next by at least 1.14 eV.", "The crystal comes out as a metal with its U, which suits insulators: a U favours moments, and an order of charges or orbitals that would open a gap can be missed."]}, "run_times": {"relaxation_and_ground_state": ["The learned potential PET-OMat, first guess at the structure, which DFT may not use (7 atoms): 8 s on 4 vCPUs (AMD EPYC).", "Our DFT code, r²SCAN+U single point, 2 runs (7 atoms, spin-polarised): 12 s (121 k-points) and 18 s (120 k-points) on 4 vCPUs (AMD EPYC).", "Our DFT code, r²SCAN+U single point (14 atoms, 150 k-points, spin-polarised, light settings): 3.1 min on 16 vCPUs (AMD EPYC).", "Our DFT code, r²SCAN+U search for the lowest filling of the orbitals, 3 runs (spin-polarised, light settings): from 56 s (7 atoms, 49 k-points) to 2.6 min (14 atoms, 25 k-points) on 4 vCPUs (AMD EPYC), summing to 4.8 min.", "Our DFT code, r²SCAN+U single point, 10 runs: from 9 s (7 atoms, 300 k-points, light settings) to 25 s (7 atoms, 120 k-points, spin-polarised) on 4 vCPUs (AMD EPYC), summing to 2.6 min.", "Our DFT code, r²SCAN+U single point, 9 runs (spin-polarised): from 8 s (14 atoms, 150 k-points, light settings) to 76 s (14 atoms, 576 k-points) on 16 vCPUs (AMD EPYC), summing to 3.5 min.", "Our DFT code, r²SCAN+U relaxation, 8 runs (spin-polarised): from 19 s (7 atoms, 512 k-points, 6 steps) to 63 s (14 atoms, 576 k-points, 5 steps) on 16 vCPUs (AMD EPYC), summing to 4.8 min.", "Our DFT code, r²SCAN+U relaxation, with its SCF unconverged (14 atoms, 216 k-points, spin-polarised, 12 steps): 16 min on 16 vCPUs (AMD EPYC).", "Our DFT code, r²SCAN+U relaxation (14 atoms, 216 k-points, spin-polarised, 13 steps): 16 min on 32 vCPUs (AMD EPYC).", "Our DFT code, r²SCAN+U single point with band energies (14 atoms, 576 k-points, bands at 341 k-points, spin-polarised): 52 s on 16 vCPUs (AMD EPYC).", "Together these used 16 vCPU-hours."]}}